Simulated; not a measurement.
{"formula": "V2ZnC", "space_group": "R3m", "property": "optical response and colour of a metal", "method": {"name": "r²SCAN", "program": "dft", "known_error": "In our tests on 21 metals, its reflectance near 633 nm missed the measured one by 4 percentage points in the median, but by 19 to 28 in copper, TiN and AuAl₂, and in an earlier test by 38 in VN."}, "notes": ["The spectrum is that of independent particles, without local fields or spin–orbit coupling. The free electrons' damping isn't calculated, but taken as 0.1 eV. The transitions between bands are smeared by 0.1 eV, and their lifetimes, which would smooth peaks and dips, are left out.", "A reflectance is a flat surface's at normal incidence, and the colour is that of its mirror reflection in daylight. They and ε are means over polarisations. The film is free-standing and has that mean ε, and the sunlight is AM1.5G. The sphere is far smaller than the wavelength, and a value for a range is a mean over photon energy. The dip is the lowest clear local minimum from 390 to 750 nm, and its place is only rough.", "The lowest plasmon is taken as the first energy at which ε₁ rises through zero with an ε₂ under 2, or under 5 if that zero is sharp. The strongest peak of energy loss can lie far higher. Over 8 eV ε₁ often grazes zero, so the plasmon can be many eV wide, and another zero could have counted. Its energy hasn't been tested against measurement."], "values": {"unscreened_plasma_energy_of_free_electrons_eV": 2.08, "polarisation_of_plasmon_and_onset": "none, as they are those of the mean ε", "lowest_plasmon_eV": 13.52, "interband_onset_eV": null, "reflectance_percent": {"450 nm": 50, "550 nm": 54, "633 nm": 51, "650 nm": 53}, "permittivity_at_633_nm": {"ε1": 3.3, "ε2": 20}, "dip_in_reflectance": {"wavelength_nm": 600, "reflectance_percent": 49}, "interband_ε2": {"0.5 eV": 72, "0.75 eV": 46, "1 eV": 34, "1.25 eV": 30, "1.5 eV": 24, "2 eV": 19, "3 eV": 14, "5 eV": 9.9}, "colour_CIELAB": {"L*": 78, "a*": -4, "b*": 1, "C*": 4}, "sunlight_absorbed_by_an_opaque_piece_percent": 45, "daylight_through_a_10_nm_film_percent": 21, "width_of_hyperbolic_range_eV": 0.0, "absorption_of_a_small_sphere_in_water_um2_per_um3": {"400 to 700 nm": 14, "700 to 1350 nm": 4.8}, "mean_interband_ε2_from_800_to_2500_nm": 38}, "structure": {"cell": {"a": 2.883, "c": 19.681}, "sites": [["V", "3a", 0, 0, 0], ["V", "3a", 0, 0, 0.2211], ["Zn", "3a", 0, 0, 0.4433], ["C", "3a", 0, 0, 0.6108]], "relaxed_in": "r²SCAN", "starting_structure": "a calculated one from the Alexandria database"}, "ground_state": {"method": "r²SCAN", "program": "dft", "energy_above_hull_meV_per_atom": 29, "magnetic_order": "none"}, "notes_on_the_results": {"notes": ["The mean ε₁ first rises through zero at 0.11 eV, but with an ε₂ of 293 that is too damped to count as a plasmon. The lowest zero that is sharp, or has little loss, is the plasmon at 13.52 eV.", "Up to 8 eV, the mean ε₂ of the transitions between bands has local peaks of 15 at 4.3 eV and 17 at 5.8 eV. It is already over 1 at 0.3 eV, the lowest energy that is looked at, so no onset is given. A clear window, in which it stays under 1 just above the plasmon, is looked for only where the plasmon lies under 5 eV.", "At 633 nm, depending on the polarisation, it reflects 48% across c and 56% along c, a contrast of 8 points.", "Between 0.5 and 5 eV, a small sphere of it in water absorbs with its most prominent peak at 4.84 eV, where its cross-section for each volume is 45 μm² per μm³ and ε is −0.71 + 8.8i for the polarisation that absorbs most. The sphere's plasmon needs ε₁ near −3.5 and a small ε₂.", "From 2.28 eV to 2.62 eV, ε₁ is negative for one polarisation and positive for another, and that is the widest of several such stretches. But to count as hyperbolic it has to be larger in size than ε₂ in both, and no such range is 0.05 eV wide. Within that stretch it comes nearest at 2.35 eV, where ε is 3.9 + 23i across c and −4.4 + 23i along c.", "The remaining notes are on the crystal's structure and ground state.", "Another structure of this formula, one from OQMD in space group P6_3/mmc, lies 23 meV per atom below the crystal."]}, "run_times": {"this_property": ["r²SCAN single point with independent-particle optics (4 atoms, 1,350 k-points, 49 bands, k·p interpolation between the k-points): 43 s on 4 vCPUs (AMD EPYC)."]}}